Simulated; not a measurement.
{"material": "amorphous SiO₂/largely crystalline HfO₂ with an oxide layer of 50% Al and 50% La", "family": "dipole layers between amorphous silica and largely crystalline hafnia", "design": {"dopant": "Al", "codopant": "La", "share": 50}, "added_cations_1e14_per_cm2": {"Al": 3.63, "La": 3.63}, "method": "Learned potentials made this structure. NEP89 quenched the two films, and PET-MAD relaxed them, and then, with every mass set to 25 u, melted the middle of the stack at 5000 K, held it at 3200 K for 4.5 ps, cooled it to 1400 K in 9 ps and then to 100 K, and relaxed it. r²SCAN at 500 eV (PAW, Γ point, dipole correction) then relaxed it for up to 12 steps, towards 0.12 eV/Å. Atoms tagged 0 stayed where the potentials put them, and those tagged 2 moved as one body. The undoped stacks' and crystalline oxides' values were calculated beforehand in the DFT code, with the same PAW files. A threshold shift is the vacuum step of a blank, which is the same stack with a layer of HfO₂, less this stack's.", "check_against_measurements": "This method missed its check: for six elements, differences between mean shifts were 0.32 V off, where 0.25 was allowed and predicting no change gives 0.44. That supports a large change's direction, and not its size. The other quantities are unchecked. Measured with Al alone, in other stacks: +40 mV for each 10¹⁴/cm² (Suarez-Segovia et al., IEEE Electron Device Letters), and +0.12 V for 0.56 nm of its oxide (Zheng et al., IEEE Transactions on Electron Devices, 2022).", "limits": "There is no silicon channel, gate metal or fixed charge, and the layer was put at the interface by hand. The potentials have no explicit long-range electrostatics. PET-MAD's energies favour large dipoles more than r²SCAN's do, so it probably exaggerates differences between layers. The slab's free faces can set its gap. The melt's height is fixed by an assumed volume for each oxide, which the added thickness mostly repeats.", "note": "This is one small glass. Its step scatters from glass to glass by 0.6 to 1.2 V, depending on the layer, so only the mean of many is a prediction. A state's shares are as the DFT code divides it among the atoms, and another division would give other shares.", "zero_of_the_shifts": "The blank only adds HfO₂ to HfO₂, which should shift nothing, yet its vacuum step lies 0.26 ± 0.05 V from that of the stack with no layer, for an unknown cause. So the zero of these shifts is unsure by about that much, and those from the blank were mostly more negative than the measured ones.", "threshold_shift_of_all_cells_V": {"mean": -0.405, "standard_error": 0.08, "cells": 128, "mean_from_the_stack_with_no_layer": -0.14}, "r2SCAN": {"vacuum_step_hafnia_less_silica_eV": -0.25, "slab_gap_eV": 3.707, "highest_filled_state_shares": {"O": 0.96, "Si": 0.0, "Hf": 0.04, "Al": 0.0, "La": 0.0}, "lowest_empty_state_shares": {"O": 0.12, "Si": 0.01, "Hf": 0.0, "Al": 0.0, "La": 0.87}, "threshold_shift_V": -1.753, "largest_force_left_eV_per_angstrom": 0.098, "dopants": {"Al": {"effective_coordination_number": 3.93, "oxygen_bond_angstrom": 1.763, "share_of_its_oxygens_on_Si": 0.62, "share_of_its_oxygens_on_Hf": 0.44}, "La": {"effective_coordination_number": 4.99, "oxygen_bond_angstrom": 2.403, "share_of_its_oxygens_on_Si": 0.52, "share_of_its_oxygens_on_Hf": 0.57}}, "Si_O_Si_bridges": 41, "oxygens_on_one_Si": 15, "O_O_bonds": 0}, "structure_from_the_learned_potentials": {"cell_angstrom": [10.5, 10.5, 30.0], "elements": "O O Si O Si Si Si O O O O Si O O O O O O O Si O Si O Si O Si Si O O Si O Si O O O O O Si O O Si O Si Si O O Si O O O O Si Si O O O Si O Si O O O O O O O O Si O Si Si O Hf O O Hf O Hf O O Hf O Hf O O O O O Hf Hf O O Hf O O O O Hf O O Hf O O O O O O O Hf Hf O O O O Hf O Hf O Hf Hf O O Hf Hf Hf O O Hf O O Hf O Hf O O O O Hf O Hf O O O O Al La O O O La La O O Al O O O O O Al La O O Al", "tags": "01110001101101101001010101101101101111000100010111111011000110001001110122111111122221211221121121211211112212212122222112221121222221112211212111111111111111111111", "positions_angstrom": [[1.367, 3.552, 9.392], [0.929, 5.373, 11.043], [6.839, 4.956, 9.926], [5.19, 7.423, 13.024], [2.68, 0.043, 7.597], [1.785, 3.06, 7.895], [7.221, 2.867, 6.28], [7.223, 1.201, 11.09], [8.721, 9.51, 11.45], [1.906, 1.447, 7.828], [6.1, 9.523, 11.868], [4.699, 8.792, 12.363], [5.672, 4.278, 8.984], [10.336, 6.418, 15.813], [4.944, 4.9, 13.072], [3.459, 10.0, 8.943], [2.543, 1.494, 15.932], [0.466, 3.497, 6.97], [2.461, 7.602, 8.922], [1.28, 2.484, 15.596], [6.526, 1.433, 5.879], [0.931, 7.631, 15.834], [8.234, 2.994, 7.633], [7.281, 10.13, 10.918], [9.153, 5.465, 6.903], [6.005, 6.067, 12.701], [6.67, 2.598, 11.643], [6.089, 9.77, 7.113], [7.415, 3.683, 10.719], [4.075, 1.953, 15.657], [8.081, 5.749, 9.221], [10.359, 9.391, 11.148], [0.394, 2.749, 11.642], [5.876, 3.805, 6.493], [1.132, 1.778, 14.004], [0.024, 7.889, 11.772], [6.27, 5.976, 11.075], [1.425, 3.818, 10.993], [10.291, 7.312, 8.216], [7.688, 7.738, 7.691], [4.943, 3.433, 7.804], [9.178, 1.483, 13.192], [8.811, 6.591, 8.024], [9.366, 3.856, 6.75], [3.839, 0.305, 6.449], [3.812, 8.504, 11.049], [5.399, 0.698, 6.845], [2.791, 3.734, 11.886], [10.289, 5.982, 13.282], [4.473, 2.849, 16.98], [3.671, 9.362, 13.461], [0.856, 6.503, 12.175], [8.3, 2.542, 14.075], [5.242, 8.067, 8.903], [7.724, 1.804, 15.377], [1.344, 4.061, 14.957], [3.756, 8.474, 9.474], [8.5, 3.417, 5.361], [6.584, 8.789, 8.28], [3.958, 2.946, 14.295], [2.257, 6.953, 12.75], [1.533, 9.385, 7.3], [3.312, 3.668, 7.594], [7.314, 9.8, 9.329], [5.009, 0.721, 15.374], [0.505, 9.265, 9.693], [5.182, 1.82, 8.036], [0.236, 1.549, 12.73], [7.069, 2.964, 13.153], [4.148, 3.514, 12.777], [1.046, 8.33, 8.479], [0.521, 0.096, 11.981], [8.442, 9.626, 23.105], [4.944, 0.561, 24.632], [8.388, 3.846, 17.363], [1.451, 8.578, 19.277], [1.378, 9.884, 20.982], [5.138, 3.666, 18.843], [8.445, 7.006, 21.22], [0.882, 8.553, 17.149], [10.181, 0.847, 20.459], [10.189, 5.493, 22.823], [1.437, 4.374, 23.109], [3.192, 0.238, 22.82], [3.19, 5.485, 22.814], [10.192, 4.908, 19.128], [10.192, 0.243, 22.812], [6.718, 2.424, 18.957], [1.217, 3.527, 19.175], [6.692, 6.961, 24.205], [1.44, 0.56, 24.633], [3.134, 4.507, 18.988], [4.912, 8.563, 18.992], [1.437, 3.002, 24.583], [4.884, 7.186, 20.535], [7.044, 7.669, 19.243], [4.937, 3.003, 24.587], [8.44, 3.488, 19.416], [3.189, 2.959, 22.627], [6.853, 4.988, 19.169], [6.5, 0.904, 20.353], [8.439, 5.813, 24.639], [4.967, 10.01, 21.026], [1.604, 1.867, 20.337], [1.519, 7.132, 20.736], [4.592, 1.954, 20.074], [10.19, 8.216, 22.626], [6.691, 8.214, 22.622], [6.637, 6.168, 20.778], [10.191, 6.963, 24.211], [4.941, 5.812, 24.628], [8.489, 0.692, 17.536], [10.192, 2.967, 22.625], [8.484, 4.612, 21.076], [3.192, 6.958, 24.202], [3.191, 8.211, 22.618], [10.192, 1.71, 24.207], [6.693, 0.242, 22.815], [6.692, 1.708, 24.21], [3.199, 0.617, 20.613], [6.154, 10.229, 18.797], [8.442, 0.56, 24.633], [1.441, 9.625, 23.104], [3.191, 1.708, 24.211], [10.235, 6.106, 20.721], [4.966, 4.688, 20.905], [8.44, 8.255, 24.578], [3.196, 5.972, 20.456], [4.94, 8.253, 24.576], [8.443, 3.002, 24.58], [4.94, 4.37, 23.108], [6.692, 5.489, 22.817], [8.441, 4.377, 23.11], [5.048, 2.618, 11.733], [8.485, 9.864, 20.833], [1.518, 3.368, 17.206], [1.443, 8.253, 24.577], [4.942, 9.624, 23.104], [3.053, 7.256, 18.747], [10.071, 10.253, 16.865], [1.443, 5.812, 24.634], [3.186, 9.837, 19.052], [6.686, 2.963, 22.63], [1.456, 4.665, 20.995], [8.482, 8.32, 20.05], [3.128, 5.087, 16.572], [0.126, 10.243, 18.802], [0.773, 8.634, 14.517], [2.476, 7.184, 15.491], [6.581, 10.198, 16.474], [8.885, 7.948, 13.759], [10.07, 2.328, 19.011], [7.334, 6.268, 13.611], [10.392, 4.971, 14.71], [8.767, 9.072, 15.811], [8.363, 1.792, 20.707], [5.543, 8.116, 17.158], [5.217, 5.229, 17.348], [9.134, 3.802, 14.62], [2.486, 8.187, 13.951], [7.131, 6.203, 17.211], [9.991, 7.739, 19.362], [10.394, 1.685, 16.172], [8.748, 2.295, 16.727]]}, "structure_after_r2SCAN": {"cell_angstrom": [10.5, 10.5, 30.0], "elements": "O O Si O Si Si Si O O O O Si O O O O O O O Si O Si O Si O Si Si O O Si O Si O O O O O Si O O Si O Si Si O O Si O O O O Si Si O O O Si O Si O O O O O O O O Si O Si Si O Hf O O Hf O Hf O O Hf O Hf O O O O O Hf Hf O O Hf O O O O Hf O O Hf O O O O O O O Hf Hf O O O O Hf O Hf O Hf Hf O O Hf Hf Hf O O Hf O O Hf O Hf O O O O Hf O Hf O O O O Al La O O O La La O O Al O O O O O Al La O O Al", "tags": "01110001101101101001010101101101101111000100010111111011000110001001110122111111122221211221121121211211112212212122222112221121222221112211212111111111111111111111", "positions_angstrom": [[1.367, 3.552, 9.392], [1.026, 5.258, 11.089], [6.882, 4.886, 9.921], [5.288, 7.336, 12.992], [2.68, 0.043, 7.597], [1.785, 3.06, 7.895], [7.221, 2.867, 6.28], [7.378, 1.11, 11.151], [8.761, 9.347, 11.438], [1.906, 1.447, 7.828], [6.123, 9.463, 11.84], [4.747, 8.702, 12.356], [5.672, 4.278, 8.984], [10.493, 6.162, 15.876], [4.99, 4.794, 13.112], [3.459, 10.0, 8.943], [2.713, 1.217, 15.854], [0.466, 3.497, 6.97], [2.461, 7.602, 8.922], [1.435, 2.223, 15.636], [6.526, 1.433, 5.879], [1.076, 7.378, 15.873], [8.234, 2.994, 7.633], [7.343, 10.044, 10.937], [9.153, 5.465, 6.903], [6.062, 5.946, 12.731], [6.813, 2.527, 11.63], [6.089, 9.77, 7.113], [7.499, 3.575, 10.614], [4.239, 1.696, 15.592], [8.081, 5.749, 9.221], [10.403, 9.26, 11.178], [0.536, 2.587, 11.625], [5.876, 3.805, 6.493], [1.242, 1.624, 14.005], [0.112, 7.748, 11.773], [6.331, 5.846, 11.113], [1.521, 3.709, 11.007], [10.291, 7.312, 8.216], [7.688, 7.738, 7.691], [4.943, 3.433, 7.804], [9.285, 1.38, 13.146], [8.811, 6.591, 8.024], [9.366, 3.856, 6.75], [3.839, 0.305, 6.449], [3.828, 8.462, 11.048], [5.399, 0.698, 6.845], [2.91, 3.599, 11.862], [10.448, 5.818, 13.346], [4.64, 2.517, 16.959], [3.734, 9.232, 13.483], [0.965, 6.385, 12.216], [8.418, 2.41, 14.061], [5.242, 8.067, 8.903], [7.845, 1.592, 15.312], [1.508, 3.836, 15.047], [3.756, 8.474, 9.474], [8.5, 3.417, 5.361], [6.584, 8.789, 8.28], [4.116, 2.718, 14.25], [2.37, 6.845, 12.759], [1.533, 9.385, 7.3], [3.312, 3.668, 7.594], [7.314, 9.8, 9.329], [5.194, 0.476, 15.292], [0.505, 9.265, 9.693], [5.182, 1.82, 8.036], [0.351, 1.404, 12.735], [7.245, 2.959, 13.116], [4.26, 3.376, 12.774], [1.046, 8.33, 8.479], [0.594, -0.069, 12.024], [8.579, 9.124, 23.138], [5.081, 0.059, 24.666], [8.52, 3.494, 17.401], [1.566, 8.143, 19.324], [1.516, 9.422, 21.018], [5.276, 3.26, 18.855], [8.582, 6.537, 21.238], [1.026, 8.262, 17.202], [10.3, 0.408, 20.545], [10.326, 4.992, 22.857], [1.574, 3.872, 23.142], [3.329, -0.264, 22.854], [3.327, 4.983, 22.848], [10.345, 4.461, 19.166], [10.329, -0.259, 22.846], [6.831, 2.001, 18.993], [1.358, 3.073, 19.23], [6.829, 6.459, 24.239], [1.577, 0.058, 24.667], [3.28, 4.056, 19.051], [5.056, 8.152, 19.015], [1.574, 2.5, 24.617], [5.005, 6.743, 20.529], [7.172, 7.257, 19.289], [5.074, 2.501, 24.62], [8.569, 3.039, 19.444], [3.326, 2.457, 22.66], [6.99, 4.56, 19.219], [6.594, 0.495, 20.404], [8.576, 5.311, 24.673], [5.104, 9.559, 21.059], [1.748, 1.404, 20.373], [1.657, 6.685, 20.77], [4.707, 1.51, 20.097], [10.327, 7.714, 22.66], [6.828, 7.713, 22.656], [6.756, 5.731, 20.831], [10.328, 6.462, 24.245], [5.078, 5.31, 24.662], [8.602, 0.428, 17.506], [10.329, 2.465, 22.659], [8.633, 4.13, 21.112], [3.329, 6.456, 24.235], [3.328, 7.709, 22.652], [10.329, 1.208, 24.24], [6.83, -0.26, 22.849], [6.829, 1.206, 24.244], [3.33, 0.164, 20.671], [6.292, 9.822, 18.838], [8.579, 0.058, 24.666], [1.578, 9.123, 23.138], [3.328, 1.206, 24.245], [10.374, 5.641, 20.765], [5.104, 4.25, 20.952], [8.577, 7.753, 24.612], [3.328, 5.527, 20.508], [5.077, 7.751, 24.61], [8.58, 2.5, 24.614], [5.077, 3.868, 23.142], [6.829, 4.988, 22.85], [8.578, 3.875, 23.144], [5.195, 2.541, 11.712], [8.655, 9.383, 20.904], [1.669, 2.995, 17.248], [1.58, 7.752, 24.611], [5.079, 9.122, 23.138], [3.145, 6.779, 18.736], [10.193, 9.956, 16.937], [1.58, 5.31, 24.668], [3.318, 9.388, 19.098], [6.823, 2.461, 22.663], [1.594, 4.202, 21.034], [8.636, 7.864, 20.084], [3.225, 4.872, 16.738], [0.174, 9.815, 18.877], [0.885, 8.422, 14.595], [2.614, 6.949, 15.499], [6.668, 9.928, 16.534], [8.976, 7.723, 13.827], [10.216, 1.895, 19.09], [7.385, 6.109, 13.653], [10.572, 4.754, 14.756], [8.872, 8.78, 15.87], [8.471, 1.329, 20.73], [5.691, 7.785, 17.168], [5.351, 4.873, 17.4], [9.279, 3.628, 14.668], [2.605, 8.024, 14.01], [7.304, 5.815, 17.262], [10.13, 7.269, 19.386], [10.549, 1.372, 16.181], [8.889, 1.995, 16.667]]}, "run_times": ["melt and quench of 2 cells with the learned potential PET-MAD, 64 runs (164 atoms): 2,289 to 4,539 s each on 4 vCPUs (AMD EPYC, Intel Xeon).", "r²SCAN relaxation, 128 runs (164 atoms): 127 to 995 s each on 16 vCPUs (AMD EPYC, Intel Xeon).", "HSE06 single point, 4 runs (164 atoms): 463 to 758 s each on 16 vCPUs (AMD EPYC)."]}